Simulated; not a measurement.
{"material": "amorphous Sc₀.₈Y₀.₂O₁.₅ on Si", "family": "amorphous insulators on silicon, germanium and other cubic channels", "design": {"channel": "Si", "host": "Sc", "guest": "Y", "share": 0.2, "nitrogen": 0}, "what": "one periodic stack of amorphous Sc₀.₈Y₀.₂O₁.₅ and Si(001), with two interfaces", "formula": "Sc37Y9O85Si88", "method": "A stack is periodic, with two abrupt interfaces on Si(001), and has no native oxide, interlayer, hydrogen or fixed charge. The insulator has just enough extra anions to take the electrons of the faces' cut bonds. The insulator was melted and quenched between the faces by the learned potential PET-MAD, with every mass set to 25 u, under restraints that keep the channel whole, its back bonds free of anions, the anions apart and the film unpolarised. Then r²SCAN relaxed it for up to about eight steps at one k-point, with the channel's inner planes held, and lined up the two sides by the potentials at their atoms. The insulator's edges are medians over 6 cells of the glass alone, which PET-MAD quenched and r²SCAN relaxed. They are from PBE0 with 1/ε∞ of exact exchange, in one snapshot of PET-MAD's zero-point and 300 K vibrations. The channel's edges are HSE06's at r²SCAN's lattice, with the valence edge raised as spin–orbit coupling raises r²SCAN's. The code is our DFT code, but for the channel's lattice and spin–orbit shift and the glass's ε∞, which are VASP's.", "check_against_measurements": {"summary": "This method failed its check, against internal photoemission from one group on 12 channels and photoemission from seven groups on silicon. Between channels, a change in the insulator's conduction edge over the channel's valence edge was 0.68 eV off (root mean square), where 0.5 was allowed and predicting no change gives 0.70. A change of insulator was 0.69 eV off for electrons, against 0.64, and 0.87 for holes, against 0.92. Without silica, both were about twice as far off as predicting no change. Against internal photoemission, the conduction edges of insulators other than silica lay 0.5 eV too low on silicon, on average, and 0.5 eV too high on germanium. Barriers for holes were 0.7 eV too high on average, and Al₂O₃'s and HfO₂'s on silicon 0.9 to 2.3 eV too high. Nine of the alloy channels weren't compared, SiGe among them. The channel's gap, which the barrier for electrons subtracts, is unchecked, as are the density, the permittivity and the bonds.", "properties": {}}, "caveats": ["The potential feels no long-range field, and it sets where the ions near the interface end up, and so the interface's dipole. Melting eight pairs again in r²SCAN moved their mean barriers by up to 0.7 eV, and the standard errors leave that out.", "A stack has a gap if r²SCAN gives it over 0.3 eV at its one k-point. The others are averaged in, and the mean is unsound if they are the majority.", "By our own rule, a cell is partly crystallised if its cations' strongest Bragg peak is over half a perfect crystal's. Glassy ones have 0.15 to 0.4 of it, and some lie between.", "The hybrid's gaps of these glasses can miss those of real films by about 2 eV either way. Silica's is 9.9 eV against a measured 8.9 (Afanas'ev and Stesmans, 2000)."], "against_photoemission": "This very pair wasn't compared. In the check's Sc₂O₃ on Si, the insulator's conduction edge over the channel's valence edge is 0.33 eV below one group's measured value, and the barrier for holes is 0.51 eV above what follows from that group's gap of the insulator. This design may miss by another amount.", "this_stack": {"electron_barrier_ev": 1.479, "hole_barrier_ev": 3.359, "r2scan_gap_at_one_k_point_ev": 1.155}, "mean_of_all_stacks": {"electron_barrier_ev": 1.715, "hole_barrier_ev": 3.122, "percent_with_a_gap": 100.0}, "partly_crystallised": false, "strongest_bragg_peak_of_the_cations": 0.28, "mean_atom_of_the_channel_faces": {"bonds_to_insulator_anions": 2.0, "bonds_to_insulator_cations": 0.0, "bonds_along_the_face": 0.0, "share_with_under_four_bonds": 0.062}, "largest_force_left_ev_angstrom": 0.102, "quench_ps": 14.1, "structure_from_learned_potential": {"lattice_angstrom": [[10.88, 0.0, 0.0], [0.0, 10.88, 0.0], [0.0, 0.0, 30.738]], "sites_fractional": [["Si", 0.9887, 0.967, 0.4386], ["Si", 0.2729, 0.2777, 0.4414], ["Si", 0.0097, 0.5242, 0.4463], ["Si", 0.2361, 0.7148, 0.4489], ["Si", 0.5184, 0.0265, 0.4497], ["Si", 0.7584, 0.2004, 0.4548], ["Si", 0.4872, 0.4761, 0.4387], ["Si", 0.7762, 0.7597, 0.4456], ["Si", 0.1201, 0.3796, 0.4006], ["Si", 0.3828, 0.129, 0.4005], ["Si", 0.135, 0.859, 0.3998], ["Si", 0.3704, 0.6156, 0.3975], ["Si", 0.6417, 0.359, 0.4051], ["Si", 0.8788, 0.1138, 0.3984], ["Si", 0.6202, 0.8713, 0.4052], ["Si", 0.8801, 0.6277, 0.3973], ["Si", 0.9992, 0.2493, 0.3557], ["Si", 0.2526, 0.0001, 0.3568], ["Si", 0.0032, 0.7505, 0.3529], ["Si", 0.2445, 0.4969, 0.3532], ["Si", 0.5074, 0.252, 0.3555], ["Si", 0.7441, 0.994, 0.3558], ["Si", 0.4987, 0.7492, 0.3566], ["Si", 0.7496, 0.4964, 0.3568], ["Si", 0.125, 0.125, 0.3097], ["Si", 0.375, 0.375, 0.3097], ["Si", 0.125, 0.625, 0.3097], ["Si", 0.375, 0.875, 0.3097], ["Si", 0.625, 0.125, 0.3097], ["Si", 0.875, 0.375, 0.3097], ["Si", 0.625, 0.625, 0.3097], ["Si", 0.875, 0.875, 0.3097], ["Si", 0.0, 0.0, 0.2655], ["Si", 0.25, 0.25, 0.2655], ["Si", 0.0, 0.5, 0.2655], ["Si", 0.25, 0.75, 0.2655], ["Si", 0.5, 0.0, 0.2655], ["Si", 0.75, 0.25, 0.2655], ["Si", 0.5, 0.5, 0.2655], ["Si", 0.75, 0.75, 0.2655], ["Si", 0.125, 0.375, 0.2212], ["Si", 0.375, 0.125, 0.2212], ["Si", 0.125, 0.875, 0.2212], ["Si", 0.375, 0.625, 0.2212], ["Si", 0.625, 0.375, 0.2212], ["Si", 0.875, 0.125, 0.2212], ["Si", 0.625, 0.875, 0.2212], ["Si", 0.875, 0.625, 0.2212], ["Si", 0.0, 0.25, 0.177], ["Si", 0.25, 0.0, 0.177], ["Si", 0.0, 0.75, 0.177], ["Si", 0.25, 0.5, 0.177], ["Si", 0.5, 0.25, 0.177], ["Si", 0.75, 0.0, 0.177], ["Si", 0.5, 0.75, 0.177], ["Si", 0.75, 0.5, 0.177], ["Si", 0.125, 0.125, 0.1327], ["Si", 0.375, 0.375, 0.1327], ["Si", 0.125, 0.625, 0.1327], ["Si", 0.375, 0.875, 0.1327], ["Si", 0.625, 0.125, 0.1327], ["Si", 0.875, 0.375, 0.1327], ["Si", 0.625, 0.625, 0.1327], ["Si", 0.875, 0.875, 0.1327], ["Si", 0.9954, 0.0042, 0.0891], ["Si", 0.2441, 0.2566, 0.0881], ["Si", 0.9979, 0.5033, 0.0862], ["Si", 0.2486, 0.7519, 0.0879], ["Si", 0.4967, 0.0036, 0.0866], ["Si", 0.7479, 0.2532, 0.0863], ["Si", 0.5011, 0.5001, 0.089], ["Si", 0.7458, 0.756, 0.0871], ["Si", 0.1262, 0.3834, 0.0406], ["Si", 0.3671, 0.1315, 0.0438], ["Si", 0.1173, 0.8775, 0.0453], ["Si", 0.3793, 0.6273, 0.0457], ["Si", 0.6227, 0.3808, 0.041], ["Si", 0.874, 0.1274, 0.0425], ["Si", 0.621, 0.8825, 0.0405], ["Si", 0.8755, 0.6353, 0.0421], ["Si", 0.0175, 0.2349, 0.9988], ["Si", 0.218, 0.0212, 0.0022], ["Si", 0.9806, 0.7812, 0.996], ["Si", 0.2758, 0.4954, 0.998], ["Si", 0.4714, 0.2759, 0.9989], ["Si", 0.7685, 0.9876, 0.9962], ["Si", 0.5079, 0.7381, 0.9974], ["Si", 0.7248, 0.5373, 0.9998], ["O", 0.7475, 0.2963, 0.8823], ["O", 0.2673, 0.2048, 0.9042], ["O", 0.5048, 0.9459, 0.7673], ["Sc", 0.9025, 0.4225, 0.7339], ["Sc", 0.5668, 0.0984, 0.6409], ["Sc", 0.8212, 0.0756, 0.7353], ["Sc", 0.8717, 0.9706, 0.8529], ["O", 0.1893, 0.0562, 0.5631], ["O", 0.7151, 0.029, 0.6818], ["O", 0.9024, 0.2734, 0.6087], ["Y", 0.9937, 0.7122, 0.8778], ["Sc", 0.3357, 0.2394, 0.8403], ["O", 0.0974, 0.4517, 0.7365], ["Sc", 0.1055, 0.888, 0.6974], ["O", 0.4908, 0.8007, 0.5605], ["O", 0.9884, 0.8505, 0.8197], ["O", 0.3166, 0.4178, 0.8298], ["Sc", 0.0831, 0.9149, 0.5874], ["Sc", 0.5645, 0.4124, 0.5881], ["O", 0.4447, 0.9952, 0.4932], ["O", 0.2054, 0.7716, 0.8765], ["O", 0.0258, 0.369, 0.8752], ["O", 0.9855, 0.8691, 0.643], ["O", 0.3734, 0.3841, 0.9851], ["O", 0.641, 0.2739, 0.6285], ["Sc", 0.365, 0.928, 0.5451], ["O", 0.687, 0.0503, 0.5957], ["O", 0.5107, 0.2025, 0.9542], ["O", 0.444, 0.7706, 0.9514], ["O", 0.2407, 0.5809, 0.9575], ["O", 0.8746, 0.8764, 0.459], ["O", 0.5928, 0.6125, 0.8445], ["Sc", 0.2971, 0.3816, 0.5314], ["O", 0.7649, 0.8008, 0.5837], ["Sc", 0.0606, 0.1765, 0.6861], ["Sc", 0.7721, 0.1961, 0.5687], ["O", 0.1207, 0.1278, 0.9848], ["O", 0.0704, 0.6171, 0.8205], ["Y", 0.28, 0.1811, 0.6101], ["Y", 0.91, 0.6755, 0.6153], ["O", 0.7747, 0.8992, 0.7565], ["O", 0.3133, 0.76, 0.4914], ["Sc", 0.3538, 0.883, 0.6434], ["Sc", 0.4487, 0.5257, 0.8044], ["O", 0.2043, 0.9472, 0.7634], ["Sc", 0.1036, 0.5924, 0.6924], ["O", 0.0501, 0.7474, 0.9507], ["O", 0.7637, 0.7068, 0.4953], ["O", 0.776, 0.504, 0.952], ["Sc", 0.5601, 0.0659, 0.8085], ["Y", 0.0514, 0.1642, 0.5246], ["Sc", 0.2781, 0.6374, 0.6132], ["O", 0.9972, 0.0268, 0.7209], ["O", 0.4123, 0.227, 0.6872], ["O", 0.1251, 0.615, 0.4629], ["O", 0.9107, 0.1087, 0.7983], ["Y", 0.6859, 0.6698, 0.9026], ["O", 0.4417, 0.707, 0.6421], ["O", 0.2091, 0.024, 0.6635], ["O", 0.3346, 0.5522, 0.557], ["Sc", 0.2733, 0.3596, 0.7056], ["Y", 0.1067, 0.4261, 0.8136], ["O", 0.6909, 0.3558, 0.5471], ["O", 0.2782, 0.5257, 0.6741], ["Sc", 0.2519, 0.758, 0.9365], ["O", 0.2743, 0.9575, 0.9579], ["O", 0.0389, 0.7378, 0.7302], ["O", 0.8689, 0.8783, 0.9854], ["Sc", 0.8608, 0.8591, 0.5312], ["O", 0.8863, 0.5099, 0.5778], ["Sc", 0.0359, 0.408, 0.6048], ["O", 0.3763, 0.3835, 0.4621], ["Sc", 0.7804, 0.3786, 0.6494], ["Sc", 0.3912, 0.6407, 0.7113], ["Sc", 0.6159, 0.875, 0.7193], ["O", 0.7175, 0.0475, 0.952], ["O", 0.6641, 0.5311, 0.6378], ["O", 0.9202, 0.4772, 0.4846], ["O", 0.1549, 0.3038, 0.652], ["O", 0.566, 0.6922, 0.7247], ["O", 0.053, 0.0137, 0.4822], ["Sc", 0.0824, 0.2037, 0.8962], ["Sc", 0.7897, 0.2351, 0.8188], ["O", 0.4784, 0.1098, 0.8712], ["Y", 0.1961, 0.7692, 0.8033], ["O", 0.8132, 0.8115, 0.8846], ["O", 0.4275, 0.1825, 0.7849], ["O", 0.8076, 0.6089, 0.7604], ["O", 0.4177, 0.0298, 0.6026], ["Sc", 0.0902, 0.0873, 0.7812], ["O", 0.6367, 0.1142, 0.4638], ["O", 0.9975, 0.7781, 0.5568], ["O", 0.5461, 0.5534, 0.478], ["O", 0.8811, 0.3866, 0.7975], ["O", 0.601, 0.5808, 0.5597], ["O", 0.8376, 0.5632, 0.872], ["O", 0.1465, 0.3253, 0.5638], ["O", 0.6239, 0.6447, 0.9822], ["O", 0.4799, 0.9626, 0.6824], ["Sc", 0.8985, 0.7691, 0.7693], ["O", 0.2145, 0.2447, 0.4886], ["O", 0.7174, 0.4151, 0.7114], ["O", 0.969, 0.2844, 0.9522], ["O", 0.7332, 0.7718, 0.6645], ["O", 0.6818, 0.1677, 0.7691], ["O", 0.0984, 0.5876, 0.6235], ["O", 0.6051, 0.4051, 0.7997], ["Sc", 0.38, 0.0906, 0.9257], ["O", 0.1599, 0.2029, 0.8268], ["Sc", 0.8017, 0.9376, 0.6298], ["Sc", 0.4568, 0.6578, 0.5222], ["Sc", 0.7744, 0.5162, 0.5254], ["Y", 0.5597, 0.3127, 0.7381], ["O", 0.1795, 0.2005, 0.7353], ["Sc", 0.7392, 0.5229, 0.8147], ["Y", 0.3549, 0.0597, 0.7306], ["O", 0.4164, 0.4543, 0.7394], ["O", 0.2493, 0.8193, 0.5921], ["O", 0.9132, 0.528, 0.675], ["O", 0.2452, 0.7639, 0.6851], ["O", 0.9012, 0.2534, 0.7052], ["O", 0.3435, 0.6618, 0.7764], ["O", 0.8376, 0.2012, 0.5007], ["Sc", 0.7087, 0.6075, 0.6985], ["Sc", 0.6047, 0.7104, 0.6061], ["O", 0.9849, 0.0588, 0.8879], ["Sc", 0.6522, 0.1542, 0.906], ["Sc", 0.8745, 0.4032, 0.9087], ["O", 0.7111, 0.0723, 0.8506], ["O", 0.9214, 0.0186, 0.5671], ["O", 0.4077, 0.3095, 0.5744]]}, "structure_after_r2scan": {"lattice_angstrom": [[10.88, 0.0, 0.0], [0.0, 10.88, 0.0], [0.0, 0.0, 30.738]], "sites_fractional": [["Si", 0.99, 0.9649, 0.4382], ["Si", 0.2724, 0.2763, 0.4405], ["Si", 0.0119, 0.5229, 0.4449], ["Si", 0.2385, 0.7112, 0.4478], ["Si", 0.5194, 0.0251, 0.4486], ["Si", 0.7581, 0.1994, 0.4535], ["Si", 0.4883, 0.4736, 0.4381], ["Si", 0.7774, 0.7578, 0.4444], ["Si", 0.1209, 0.3781, 0.4], ["Si", 0.383, 0.1277, 0.4003], ["Si", 0.1372, 0.8576, 0.4], ["Si", 0.373, 0.6138, 0.3971], ["Si", 0.6426, 0.3577, 0.4049], ["Si", 0.8806, 0.1126, 0.3982], ["Si", 0.6206, 0.8694, 0.4052], ["Si", 0.8815, 0.6264, 0.3967], ["Si", 0.9993, 0.2486, 0.3551], ["Si", 0.2524, 0.9994, 0.3564], ["Si", 0.0039, 0.751, 0.3527], ["Si", 0.2449, 0.4968, 0.3528], ["Si", 0.507, 0.2515, 0.3552], ["Si", 0.7444, 0.9936, 0.3556], ["Si", 0.4989, 0.7489, 0.3561], ["Si", 0.7496, 0.4961, 0.3563], ["Si", 0.125, 0.125, 0.3097], ["Si", 0.375, 0.375, 0.3097], ["Si", 0.125, 0.625, 0.3097], ["Si", 0.375, 0.875, 0.3097], ["Si", 0.625, 0.125, 0.3097], ["Si", 0.875, 0.375, 0.3097], ["Si", 0.625, 0.625, 0.3097], ["Si", 0.875, 0.875, 0.3097], ["Si", 0.0, 0.0, 0.2655], ["Si", 0.25, 0.25, 0.2655], ["Si", 0.0, 0.5, 0.2655], ["Si", 0.25, 0.75, 0.2655], ["Si", 0.5, 0.0, 0.2655], ["Si", 0.75, 0.25, 0.2655], ["Si", 0.5, 0.5, 0.2655], ["Si", 0.75, 0.75, 0.2655], ["Si", 0.125, 0.375, 0.2212], ["Si", 0.375, 0.125, 0.2212], ["Si", 0.125, 0.875, 0.2212], ["Si", 0.375, 0.625, 0.2212], ["Si", 0.625, 0.375, 0.2212], ["Si", 0.875, 0.125, 0.2212], ["Si", 0.625, 0.875, 0.2212], ["Si", 0.875, 0.625, 0.2212], ["Si", 0.0, 0.25, 0.177], ["Si", 0.25, 0.0, 0.177], ["Si", 0.0, 0.75, 0.177], ["Si", 0.25, 0.5, 0.177], ["Si", 0.5, 0.25, 0.177], ["Si", 0.75, 0.0, 0.177], ["Si", 0.5, 0.75, 0.177], ["Si", 0.75, 0.5, 0.177], ["Si", 0.125, 0.125, 0.1327], ["Si", 0.375, 0.375, 0.1327], ["Si", 0.125, 0.625, 0.1327], ["Si", 0.375, 0.875, 0.1327], ["Si", 0.625, 0.125, 0.1327], ["Si", 0.875, 0.375, 0.1327], ["Si", 0.625, 0.625, 0.1327], ["Si", 0.875, 0.875, 0.1327], ["Si", 0.9956, 0.0038, 0.089], ["Si", 0.2448, 0.2557, 0.0876], ["Si", 0.9985, 0.5026, 0.0862], ["Si", 0.2489, 0.7517, 0.0879], ["Si", 0.4966, 0.0036, 0.0863], ["Si", 0.7483, 0.2527, 0.0864], ["Si", 0.5012, 0.5001, 0.0891], ["Si", 0.746, 0.7555, 0.0871], ["Si", 0.1263, 0.3829, 0.04], ["Si", 0.3677, 0.131, 0.0422], ["Si", 0.1183, 0.8773, 0.0449], ["Si", 0.3782, 0.6264, 0.0457], ["Si", 0.6233, 0.3805, 0.0409], ["Si", 0.8729, 0.1261, 0.0423], ["Si", 0.6206, 0.8815, 0.0402], ["Si", 0.8761, 0.6349, 0.0419], ["Si", 0.0163, 0.234, 0.9993], ["Si", 0.2159, 0.0218, 0.0007], ["Si", 0.9804, 0.7813, 0.9961], ["Si", 0.2766, 0.4949, 0.9977], ["Si", 0.4722, 0.2784, 0.9984], ["Si", 0.7688, 0.9851, 0.9963], ["Si", 0.5068, 0.7369, 0.9978], ["Si", 0.7244, 0.5376, 0.0001], ["O", 0.7479, 0.2942, 0.8816], ["O", 0.2676, 0.2055, 0.9036], ["O", 0.5048, 0.9464, 0.7663], ["Sc", 0.8992, 0.4263, 0.7351], ["Sc", 0.5664, 0.0961, 0.6404], ["Sc", 0.8173, 0.0691, 0.7358], ["Sc", 0.8703, 0.9685, 0.854], ["O", 0.1856, 0.0587, 0.5641], ["O", 0.714, 0.027, 0.6812], ["O", 0.9018, 0.2735, 0.6078], ["Y", 0.9926, 0.7082, 0.8786], ["Sc", 0.333, 0.2407, 0.8408], ["O", 0.0942, 0.4529, 0.7364], ["Sc", 0.1021, 0.8899, 0.6976], ["O", 0.4915, 0.7999, 0.5603], ["O", 0.9875, 0.8505, 0.8207], ["O", 0.3133, 0.419, 0.8291], ["Sc", 0.0816, 0.9148, 0.5873], ["Sc", 0.5675, 0.4108, 0.5881], ["O", 0.4453, 0.9938, 0.4925], ["O", 0.2026, 0.7663, 0.8759], ["O", 0.0295, 0.3762, 0.8769], ["O", 0.9837, 0.8681, 0.6428], ["O", 0.3748, 0.3855, 0.9832], ["O", 0.6406, 0.2706, 0.6288], ["Sc", 0.3674, 0.9274, 0.5449], ["O", 0.6851, 0.0484, 0.5949], ["O", 0.5136, 0.2076, 0.953], ["O", 0.4421, 0.7698, 0.9516], ["O", 0.2405, 0.5793, 0.9568], ["O", 0.8744, 0.875, 0.4577], ["O", 0.5907, 0.6122, 0.845], ["Sc", 0.2976, 0.3809, 0.5308], ["O", 0.7653, 0.7986, 0.5826], ["Sc", 0.0552, 0.1813, 0.6853], ["Sc", 0.7718, 0.1943, 0.5677], ["O", 0.1182, 0.128, 0.9824], ["O", 0.0614, 0.619, 0.8181], ["Y", 0.2801, 0.1823, 0.6102], ["Y", 0.9097, 0.6738, 0.6139], ["O", 0.7767, 0.8918, 0.7547], ["O", 0.3158, 0.7566, 0.4905], ["Sc", 0.3502, 0.8821, 0.6435], ["Sc", 0.4455, 0.5279, 0.8045], ["O", 0.2003, 0.9495, 0.7629], ["Sc", 0.1002, 0.5937, 0.6924], ["O", 0.0496, 0.7459, 0.9505], ["O", 0.7649, 0.7054, 0.4944], ["O", 0.775, 0.5057, 0.9516], ["Sc", 0.5566, 0.0647, 0.8089], ["Y", 0.0508, 0.1638, 0.5237], ["Sc", 0.2762, 0.6367, 0.6117], ["O", 0.9944, 0.0319, 0.7194], ["O", 0.4083, 0.2269, 0.6872], ["O", 0.1277, 0.6124, 0.4622], ["O", 0.9083, 0.1033, 0.797], ["Y", 0.6853, 0.6683, 0.9038], ["O", 0.4378, 0.7047, 0.6413], ["O", 0.209, 0.0223, 0.6635], ["O", 0.3348, 0.551, 0.5564], ["Sc", 0.2697, 0.3608, 0.7056], ["Y", 0.1048, 0.4271, 0.8142], ["O", 0.693, 0.3549, 0.547], ["O", 0.2743, 0.5265, 0.6739], ["Sc", 0.2506, 0.7561, 0.937], ["O", 0.2705, 0.9583, 0.9558], ["O", 0.037, 0.7391, 0.7307], ["O", 0.8691, 0.8771, 0.9838], ["Sc", 0.8612, 0.8588, 0.5301], ["O", 0.8888, 0.5113, 0.5755], ["Sc", 0.0349, 0.4084, 0.6032], ["O", 0.3757, 0.3825, 0.4608], ["Sc", 0.7804, 0.3701, 0.6517], ["Sc", 0.3874, 0.6399, 0.7112], ["Sc", 0.6148, 0.8715, 0.7182], ["O", 0.7165, 0.0434, 0.9516], ["O", 0.6667, 0.5272, 0.6374], ["O", 0.9217, 0.475, 0.4833], ["O", 0.1528, 0.3052, 0.6513], ["O", 0.5636, 0.6894, 0.7239], ["O", 0.0497, 0.0105, 0.4831], ["Sc", 0.0819, 0.2086, 0.8987], ["Sc", 0.7909, 0.2289, 0.8193], ["O", 0.4772, 0.1077, 0.8717], ["Y", 0.1918, 0.7705, 0.8036], ["O", 0.8143, 0.8087, 0.8852], ["O", 0.4241, 0.1814, 0.785], ["O", 0.8049, 0.6037, 0.761], ["O", 0.4165, 0.0289, 0.6022], ["Sc", 0.0884, 0.091, 0.7806], ["O", 0.6375, 0.1122, 0.4633], ["O", 0.9983, 0.7785, 0.5562], ["O", 0.546, 0.5487, 0.4784], ["O", 0.8795, 0.382, 0.7981], ["O", 0.6013, 0.5793, 0.5596], ["O", 0.835, 0.5614, 0.8717], ["O", 0.1474, 0.3263, 0.5632], ["O", 0.6224, 0.6434, 0.9819], ["O", 0.4785, 0.9602, 0.6819], ["Sc", 0.8995, 0.7619, 0.7713], ["O", 0.2137, 0.2435, 0.4879], ["O", 0.7128, 0.4149, 0.7123], ["O", 0.9657, 0.2849, 0.9527], ["O", 0.7257, 0.772, 0.6631], ["O", 0.6797, 0.1668, 0.7695], ["O", 0.0966, 0.5865, 0.6231], ["O", 0.5973, 0.4064, 0.7998], ["Sc", 0.3806, 0.0932, 0.9272], ["O", 0.1571, 0.2066, 0.8264], ["Sc", 0.8002, 0.935, 0.6287], ["Sc", 0.4578, 0.6564, 0.5215], ["Sc", 0.776, 0.5152, 0.5236], ["Y", 0.5553, 0.3124, 0.7391], ["O", 0.1753, 0.2034, 0.7346], ["Sc", 0.7348, 0.519, 0.8158], ["Y", 0.3529, 0.0597, 0.7301], ["O", 0.4122, 0.4552, 0.7391], ["O", 0.2489, 0.8189, 0.5913], ["O", 0.9098, 0.5332, 0.6758], ["O", 0.2418, 0.7654, 0.6851], ["O", 0.8957, 0.2605, 0.7027], ["O", 0.3385, 0.6632, 0.7758], ["O", 0.8369, 0.1999, 0.4999], ["Sc", 0.7078, 0.6056, 0.6976], ["Sc", 0.6034, 0.7087, 0.6058], ["O", 0.9767, 0.0715, 0.8865], ["Sc", 0.6519, 0.1521, 0.9065], ["Sc", 0.8728, 0.4024, 0.9093], ["O", 0.7092, 0.0683, 0.8504], ["O", 0.9186, 0.0166, 0.5674], ["O", 0.4081, 0.3097, 0.5744]]}, "definitions": "The barrier for holes is the channel's valence edge less the insulator's, and that for electrons is the insulator's conduction edge less the channel's. By our own rule, the glass's valence edge passes over one filled level for every 20 anions, which in oxides usually puts it 0.2 to 0.7 eV under the highest, and with nitrogen can put it further. Its conduction edge passes over up to as many empty levels that are spread over fewer than ten atoms.", "run_times": ["r²SCAN and HSE06 on the channel's crystal in our DFT code (8 atoms): 26 s on 16 vCPUs (Intel Xeon).", "melt, quench and vibrations of the glass with PET-MAD, 6 runs (100 atoms): 1,062 to 2,041 s each on 4 vCPUs (AMD EPYC, Intel Xeon).", "r²SCAN relaxation of the glass in our DFT code, 6 runs (100 atoms): 71 to 405 s each on 16 vCPUs (AMD EPYC, Intel Xeon).", "levels of the glass in our DFT code, once with HSE06 and twice with dielectric-dependent PBE0, 6 runs (100 atoms): 217 to 459 s each on 16 vCPUs (AMD EPYC, Intel Xeon).", "melt and quench of the insulator on the channel with PET-MAD, 10 runs (219 atoms): 789 to 1,139 s each on 16 vCPUs (AMD EPYC).", "r²SCAN relaxation of the stack in our DFT code, 10 runs (219 atoms): 99 to 180 s each on 16 vCPUs (AMD EPYC, Intel Xeon)."]}